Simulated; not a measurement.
{"formula": "Rb4AuOI", "space_group": "Cmcm", "property": "Mössbauer parameters", "of": {"nucleus": "197Au"}, "method": {"name": "r²SCAN+rVV10", "program": "dft", "known_error": "Those of linear gold(I) were 11 to 38% too small, and those of square-planar gold(III) up to 1.9 mm/s off, most of all where the measured one is near zero."}, "notes": ["Spin–orbit coupling is left out, which can move the gradients at and beside Au and I. In our tests it moved some heavy elements' by next to nothing, and Bi's in Bi₂Se₃ by over half.", "Where the asymmetry is near 1, the signs and Vzz's axis say little.", "The line was fitted to shifts from −1.47 to +2.45 mm/s, so one outside that range may be further off."], "caution": "The crystal's structure or ground state is in some doubt; see the notes after the results.", "structure": {"cell": {"a": 7.71, "b": 17.628, "c": 7.702}, "sites": [["Rb", "4c", 0, 0.094, 0.25], ["Rb", "4c", 0, 0.398, 0.25], ["Rb", "8d", 0.25, 0.25, 0], ["Au", "4c", 0, 0.8892, 0.25], ["O", "4c", 0, 0.2462, 0.25], ["I", "4c", 0, 0.6031, 0.25]], "relaxed_in": "r²SCAN+rVV10", "starting_structure": "a calculated one from the Alexandria database"}, "values": {"sites": {"Au": {"isomer_shift_mm_per_s": null, "quadrupole_splitting_mm_per_s": -0.12, "Vzz_1e21_V_per_m2": -1.05, "asymmetry": 0.87, "Vzz_axis": "along b (towards a neighbouring Rb)"}}}, "ground_state": {"method": "r²SCAN+rVV10", "program": "dft", "energy_above_hull_meV_per_atom": 35, "magnetic_order": "none"}, "notes_on_the_results": {"notes": ["The parameters are for atoms at rest. Velocities are for the γ ray of 77.3 keV. The splitting has the sign of eQVzz, for the ground level's tabulated quadrupole moment Q of +547 mb (Stone, IAEA, INDC(NDS)-0833, 2021).", "At Au the isomer shift comes out as +7.78 mm/s.", "By Löwdin's projections in the DFT code, Au's d orbitals hold 9.96 electrons, and dxy + dx²−y² − (dxz + dyz)/2 − dz² is 0.00, with z along the axis of Vzz. These counts move charge from anions to cations, so they compare only between sites with like neighbours, and to about 0.03 electron. A positive imbalance makes Vzz more positive, but uneven p orbitals, which aren't counted, often outweigh it.", "The isomer shift is against a source in Pt, from the density at the nucleus by a straight line that is fitted to the measured shifts of 12 sites. It misses those by nearly a fifth of their range, so the shift isn't given as a value.", "The remaining notes are on the crystal's structure and ground state.", "In our tests on compounds of Rh, Ir, Pd, Pt or Au with oxygen or a halogen, so narrow a gap in r²SCAN+rVV10 was typically 45 to 65% narrower than HSE06's, which may itself be too wide."]}, "run_times": {"this_property": ["r²SCAN+rVV10 single point with electric field gradients (14 atoms, 90 k-points): 81 s on 4 vCPUs (Intel Xeon).", "r²SCAN+rVV10 single point (14 atoms, 90 k-points): 23 s on 16 vCPUs (Intel Xeon).", "Together these used 12 vCPU-minutes."]}}